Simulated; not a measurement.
{"formula": "CaWO4", "space_group": "I4_1/a", "property": "the optical frequencies, with the atoms that move in each", "method": {"name": "lattice dynamics at Γ, starting from the crystal as relaxed in AM05", "program": "VASP 6.6.1", "run_in": "AM05", "as_run": ["VASP calculated the vibrations at Γ from displacements in AM05, for the relaxed crystal."], "in_general": "The harmonic frequencies at the zone centre of the primitive cell are calculated in the ground state's own method and magnetic order, for a metal or an insulator. They leave out the longitudinal shift, anharmonicity and the rest of the zone, so they can't show that a crystal is stable. Against 15 or more crystals' measurements, r²SCAN's and HSE06's highest frequency was typically 2 or 3% off, more if soft. Our DFT code gives the force constants, or VASP the forces on displaced atoms, from which our own scripts take them. The scripts impose the crystal's symmetry and the acoustic sum rule, and find the modes."}, "notes": ["VASP calculated the vibrations at Γ from displacements in AM05, for the relaxed crystal."], "values": {"lowest_optical_vibration_at_Γ_in_cm⁻¹": 78, "highest_vibration_at_Γ_without_the_longitudinal_shift_in_cm⁻¹": 911}, "structure": {"origin_choice": 2, "cell": {"a": 5.246, "c": 11.333}, "sites": [["Ca", "4a", 0, 0.25, 0.125], ["W", "4b", 0, 0.25, 0.625], ["O", "16f", 0.1527, 0.008, 0.7113]], "relaxed_in": "AM05", "starting_structure": "a measured one from the Crystallography Open Database"}, "notes_on_the_results": {"notes": ["Optical vibrations at Γ in cm⁻¹, each with the element that has the largest share of its kinetic energy: 78 (84% W), 112 (×2, 80% W), 136 (×2, 93% O), 166 (65% Ca), 180 (×2, 96% Ca), 185 (×2, 83% Ca), 204 (100% O), 206 (94% Ca), 227 (78% O), 261 (100% O), 261 (×2, 95% O), 290 (×2, 90% O), 318 (96% O), 319 (100% O), 387 (97% O), 390 (×2, 96% O), 418 (97% O), 425 (100% O), 778 (90% O), 787 (×2, 87% O), 792 (×2, 89% O), 830 (87% O), 906 (100% O), 911 (100% O). In a polar crystal these are the transverse frequencies.", "Each element's frequency in cm⁻¹, if one of its atoms moved in every primitive cell, all in step, with the other atoms held, as a root mean square over sites and directions: Ca 185, W 294 and O 519. The root mean square of all the frequencies at Γ, with the three acoustic ones as zero, is 447 cm⁻¹."]}, "run_times": {"this_calculation": ["VASP, AM05 forces in one displaced cell for Γ phonons, 10 runs (12 atoms, 75 k-points): 2.6 to 4.4 min each on 16 vCPUs, summing to 36 min."]}}